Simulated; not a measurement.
{"formula": "SrHfVO5", "space_group": "C2/c", "property": "band gap", "method": {"name": "HSE06, without phonons or spin–orbit coupling, but for the values that name the coupling", "program": "dft", "known_error": "In our tests on seven magnetic oxides of Ti or V, HSE06's gap was 0.9 to 2.2 eV wider than the measured one."}, "notes": ["The least direct gap is taken within one spin.", "HSE06 can hold up moments and open a false gap in a compound that is really a metal, as many with one d electron or a mixed valence are.", "That is with the moments along c, and is only an estimate, since a magnet's band edges may be other states in the two methods.", "Coordinates of k are in the reciprocal axes of the conventional cell.", "The remaining notes are on the crystal's structure and ground state.", "r²SCAN+U can choose the wrong magnetic order, or give one to a crystal that really has none.", "A U can give moments to a compound with one d electron that really has none, as it does the metal SrVO₃, and VO₂, whose ions really pair."], "caution": "The crystal's structure or ground state is in some doubt; see the notes after the results.", "structure": {"cell": {"a": 6.863, "b": 9.468, "c": 7.537, "beta": 112.28}, "sites": [["Sr", "4e", 0, 0.3279, 0.25], ["Hf", "4a", 0, 0, 0], ["V", "4e", 0, 0.6792, 0.25], ["O", "4e", 0, 0.0733, 0.25], ["O", "8f", 0.0953, 0.2053, 0.61], ["O", "8f", 0.1785, 0.4412, 0.915]], "relaxed_in": "r²SCAN+U (U = 1 eV on V)", "starting_structure": "a calculated one from the Alexandria database"}, "values": {"band_gap_eV": 2.42, "gap_type": "indirect", "valence_top_at": "zone-boundary point k = (0, 1, 0)", "conduction_bottom_at": "Γ", "least_direct_gap_eV": 2.51, "least_direct_gap_at": "Γ", "band_gap_with_spin_orbit_eV": 2.42, "sizes_of_the_largest_moments_within_atomic_spheres_μB": {"V": 0.73}}, "ground_state": {"method": "r²SCAN+U", "program": "dft", "energy_above_hull_meV_per_atom": 66, "band_gap_eV": 0.81, "band_gap_with_spin_orbit_eV": 0.81, "magnetic_order": "ferromagnetic", "kind_of_order_is_decided_in_this_method": false}, "notes_on_the_results": {"notes": ["Both edges belong to the majority spin.", "Spin–orbit coupling doesn't change the gap in r²SCAN+U on this structure, and so is taken not to change HSE06's.", "The remaining notes are on the crystal's structure and ground state.", "The magnetic order is undecided, since the lowest states are too close to rank with confidence.", "The gap depends on the order: in r²SCAN+U and on the same k-points, another state, with opposed spins and no net moment, has a gap that is 0.31 eV wider."]}, "run_times": {"this_property": ["HSE06 single point with band energies (16 atoms, 30 k-points, bands at 4 k-points, spin-polarised): 52 s on 16 vCPUs (AMD EPYC)."]}}